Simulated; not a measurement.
{"material": "amorphous SiO₂/largely crystalline HfO₂ with an oxide layer of 75% Ac and 25% Lu", "family": "dipole layers between amorphous silica and largely crystalline hafnia", "design": {"dopant": "Ac", "codopant": "Lu", "share": 25}, "added_cations_1e14_per_cm2": {"Ac": 5.44, "Lu": 1.81}, "method": "Learned potentials made this structure. NEP89 quenched the two films, and PET-MAD relaxed them, and then, with every mass set to 25 u, melted the middle of the stack at 5000 K, held it at 3200 K for 4.5 ps, cooled it to 1400 K in 9 ps and then to 100 K, and relaxed it. r²SCAN at 500 eV (PAW, Γ point, dipole correction) then relaxed it for up to 12 steps, towards 0.12 eV/Å. Atoms tagged 0 stayed where the potentials put them, and those tagged 2 moved as one body. The undoped stacks' and crystalline oxides' values were calculated beforehand in the DFT code, with the same PAW files. A threshold shift is the vacuum step of a blank, which is the same stack with a layer of HfO₂, less this stack's.", "check_against_measurements": "This method missed its check: for six elements, differences between mean shifts were 0.32 V off, where 0.25 was allowed and predicting no change gives 0.44. That supports a large change's direction, and not its size. The other quantities are unchecked. No measured shift was compared for Ac. No measured shift was compared for Lu.", "limits": "There is no silicon channel, gate metal or fixed charge, and the layer was put at the interface by hand. The potentials have no explicit long-range electrostatics. PET-MAD's energies favour large dipoles more than r²SCAN's do, so it probably exaggerates differences between layers. The slab's free faces can set its gap. The melt's height is fixed by an assumed volume for each oxide, which the added thickness mostly repeats.", "note": "This is one small glass. Its step scatters from glass to glass by 0.6 to 1.2 V, depending on the layer, so only the mean of many is a prediction. A state's shares are as the DFT code divides it among the atoms, and another division would give other shares.", "zero_of_the_shifts": "The blank only adds HfO₂ to HfO₂, which should shift nothing, yet its vacuum step lies 0.26 ± 0.05 V from that of the stack with no layer, for an unknown cause. So the zero of these shifts is unsure by about that much, and those from the blank were mostly more negative than the measured ones.", "threshold_shift_of_all_cells_V": {"mean": -0.499, "standard_error": 0.071, "cells": 128, "mean_from_the_stack_with_no_layer": -0.234}, "r2SCAN": {"vacuum_step_hafnia_less_silica_eV": -1.415, "slab_gap_eV": 3.632, "highest_filled_state_shares": {"Si": 0.0, "O": 0.93, "Hf": 0.03, "Lu": 0.0, "Ac": 0.03}, "lowest_empty_state_shares": {"Si": 0.0, "O": 0.49, "Hf": 0.39, "Lu": 0.01, "Ac": 0.11}, "threshold_shift_V": -0.668, "largest_force_left_eV_per_angstrom": 0.091, "dopants": {"Ac": {"effective_coordination_number": 5.91, "oxygen_bond_angstrom": 2.562, "share_of_its_oxygens_on_Si": 0.48, "share_of_its_oxygens_on_Hf": 0.52}, "Lu": {"effective_coordination_number": 4.81, "oxygen_bond_angstrom": 2.201, "share_of_its_oxygens_on_Si": 0.7, "share_of_its_oxygens_on_Hf": 0.3}}, "Si_O_Si_bridges": 38, "oxygens_on_one_Si": 20, "O_O_bonds": 0}, "structure_from_the_learned_potentials": {"cell_angstrom": [10.5, 10.5, 30.0], "elements": "Si Si Si O O Si O Si O O O O O Si O Si O Si O O O Si O O Si O O O O O Si Si Si O Si Si O Si O O O O Si O Si O O O O O Si Si O O O Si Si O O O Si O O Si O O O O O O O O Hf O O O Hf O O O O O O O O O O O Hf Hf O O O O Hf O Hf Hf Hf Hf Hf O O O O Hf O Hf O Hf Hf O O O O Hf O O Hf O Hf Hf Hf O O Hf Hf O Hf Hf O O O O Hf O O O O O O O O O O O Lu Ac O Ac Ac O O O Ac O O O O O O Lu Ac Ac", "tags": "10000010011110101010001000001111110011000001101000111111111011110110100012221221221222211111122111212121121212221121112221122111221221211122122111111111111111111111", "positions_angstrom": [[5.905, 9.718, 11.948], [4.351, 6.326, 9.014], [2.448, 8.462, 8.166], [2.838, 4.144, 6.326], [7.627, 9.33, 5.468], [5.653, 1.527, 7.915], [5.17, 0.766, 9.214], [7.677, 0.293, 6.162], [6.146, 0.677, 6.596], [5.923, 0.117, 16.689], [9.591, 6.043, 12.132], [3.797, 6.507, 10.563], [6.098, 8.314, 12.769], [7.079, 5.138, 6.268], [5.556, 2.115, 18.431], [1.261, 4.443, 6.575], [3.008, 8.662, 14.734], [0.442, 7.311, 6.516], [4.57, 9.509, 11.001], [1.574, 8.473, 6.782], [0.241, 3.421, 5.774], [9.214, 2.897, 6.091], [7.632, 4.398, 11.635], [8.537, 1.519, 5.432], [8.112, 7.9, 6.098], [5.745, 7.101, 8.856], [7.882, 7.853, 7.719], [10.353, 6.924, 7.967], [1.614, 7.942, 11.781], [1.075, 10.453, 11.559], [2.322, 6.514, 11.321], [0.827, 9.029, 10.852], [8.658, 5.447, 10.969], [1.296, 5.958, 10.203], [7.291, 6.694, 8.708], [4.309, 4.074, 7.004], [5.757, 3.515, 13.288], [7.198, 4.238, 13.231], [3.362, 9.729, 8.514], [4.557, 2.524, 7.316], [8.149, 4.062, 5.706], [8.451, 0.153, 7.58], [8.473, 1.536, 8.448], [7.026, 5.766, 13.89], [3.947, 10.499, 9.863], [7.405, 5.312, 7.86], [1.345, 8.681, 9.374], [3.285, 7.091, 8.08], [7.002, 2.208, 8.518], [9.685, 7.836, 5.664], [8.733, 10.437, 11.069], [6.419, 1.632, 17.066], [9.527, 4.899, 9.722], [3.082, 1.111, 10.697], [3.345, 0.582, 15.896], [8.217, 4.634, 18.542], [2.075, 1.146, 12.012], [9.0, 1.067, 9.934], [8.138, 5.95, 19.566], [4.376, 4.826, 8.439], [2.49, 10.233, 14.78], [7.831, 6.663, 10.232], [2.552, 5.795, 12.744], [0.274, 5.628, 8.99], [0.984, 4.418, 8.195], [2.913, 0.612, 13.388], [8.964, 0.307, 12.607], [9.368, 2.627, 7.688], [5.83, 0.406, 13.015], [7.318, 6.586, 5.533], [1.026, 5.926, 5.938], [5.529, 4.662, 6.078], [1.331, 10.074, 20.181], [3.843, 6.362, 22.746], [6.33, 1.116, 24.505], [3.843, 9.861, 22.748], [6.354, 2.639, 20.423], [6.373, 6.362, 22.548], [1.126, 6.358, 22.569], [0.056, 2.352, 18.596], [6.329, 4.613, 24.503], [3.531, 1.108, 24.566], [7.644, 1.0, 20.513], [8.77, 8.11, 24.568], [1.085, 4.608, 24.525], [6.33, 8.118, 24.498], [9.1, 2.855, 22.754], [8.055, 1.533, 17.275], [6.265, 9.882, 20.378], [3.746, 8.116, 19.118], [2.27, 8.336, 20.506], [0.167, 4.609, 21.007], [1.679, 4.522, 19.098], [6.372, 9.869, 22.544], [2.382, 6.359, 24.149], [2.79, 2.748, 17.505], [1.454, 6.211, 20.52], [0.935, 3.726, 17.152], [10.217, 1.107, 23.049], [9.005, 1.063, 19.067], [7.623, 9.86, 24.133], [5.98, 2.517, 15.818], [1.127, 9.86, 22.568], [3.398, 6.157, 20.011], [9.781, 6.649, 14.881], [2.382, 2.857, 24.148], [8.321, 9.501, 15.267], [10.214, 4.606, 23.051], [7.55, 8.185, 20.721], [7.623, 6.36, 24.136], [2.382, 9.859, 24.149], [9.099, 9.858, 22.752], [1.615, 5.246, 16.014], [10.413, 7.568, 20.504], [6.374, 2.858, 22.546], [1.035, 2.868, 20.307], [5.07, 8.176, 20.937], [10.144, 9.817, 19.037], [7.622, 2.856, 24.135], [3.53, 8.109, 24.565], [4.961, 4.611, 23.029], [7.135, 8.984, 16.706], [6.306, 6.52, 20.42], [1.127, 2.853, 22.567], [3.845, 2.86, 22.75], [8.907, 8.053, 19.303], [3.499, 0.869, 17.982], [3.029, 7.119, 17.519], [4.96, 8.113, 23.027], [4.962, 1.111, 23.029], [7.618, 9.696, 18.684], [1.086, 8.11, 24.526], [8.769, 4.606, 24.567], [2.418, 1.317, 19.883], [10.216, 8.109, 23.051], [5.575, 4.539, 20.594], [10.421, 1.162, 20.862], [8.667, 7.596, 17.345], [1.086, 1.111, 24.526], [8.772, 1.106, 24.567], [0.352, 2.845, 15.499], [9.1, 6.359, 22.757], [3.529, 4.611, 24.564], [5.542, 7.049, 18.674], [4.763, 9.922, 18.978], [1.391, 2.512, 12.435], [7.989, 5.87, 15.96], [1.083, 7.71, 16.256], [0.892, 10.125, 15.046], [9.279, 1.214, 14.772], [4.115, 4.911, 18.084], [8.476, 3.604, 14.043], [9.678, 9.032, 10.876], [8.098, 3.273, 19.454], [4.671, 6.966, 13.992], [7.216, 9.835, 10.965], [2.294, 9.757, 18.302], [9.52, 4.761, 17.548], [5.162, 1.117, 20.959], [6.94, 4.773, 17.537], [6.302, 7.428, 15.795], [4.901, 1.817, 14.165], [8.589, 7.988, 13.244], [0.536, 4.534, 13.67]]}, "structure_after_r2SCAN": {"cell_angstrom": [10.5, 10.5, 30.0], "elements": "Si Si Si O O Si O Si O O O O O Si O Si O Si O O O Si O O Si O O O O O Si Si Si O Si Si O Si O O O O Si O Si O O O O O Si Si O O O Si Si O O O Si O O Si O O O O O O O O Hf O O O Hf O O O O O O O O O O O Hf Hf O O O O Hf O Hf Hf Hf Hf Hf O O O O Hf O Hf O Hf Hf O O O O Hf O O Hf O Hf Hf Hf O O Hf Hf O Hf Hf O O O O Hf O O O O O O O O O O O Lu Ac O Ac Ac O O O Ac O O O O O O Lu Ac Ac", "tags": "10000010011110101010001000001111110011000001101000111111111011110110100012221221221222211111122111212121121212221121112221122111221221211122122111111111111111111111", "positions_angstrom": [[5.894, 9.583, 11.809], [4.351, 6.326, 9.014], [2.448, 8.462, 8.166], [2.838, 4.144, 6.326], [7.627, 9.33, 5.468], [5.653, 1.527, 7.915], [5.192, 0.748, 9.204], [7.677, 0.293, 6.162], [6.146, 0.677, 6.596], [5.986, -0.134, 16.374], [9.55, 5.805, 12.022], [3.76, 6.497, 10.548], [6.074, 8.19, 12.622], [7.079, 5.138, 6.268], [5.571, 1.808, 18.178], [1.261, 4.443, 6.575], [3.042, 8.493, 14.483], [0.442, 7.311, 6.516], [4.525, 9.432, 10.919], [1.574, 8.473, 6.782], [0.241, 3.421, 5.774], [9.214, 2.897, 6.091], [7.587, 4.154, 11.435], [8.537, 1.519, 5.432], [8.112, 7.9, 6.098], [5.745, 7.101, 8.856], [7.882, 7.853, 7.719], [10.353, 6.924, 7.967], [1.539, 7.892, 11.753], [1.006, 10.406, 11.426], [2.273, 6.478, 11.287], [0.778, 8.961, 10.788], [8.604, 5.265, 10.859], [1.239, 5.927, 10.185], [7.291, 6.694, 8.708], [4.309, 4.074, 7.004], [5.656, 3.395, 13.117], [7.132, 4.051, 13.037], [3.362, 9.729, 8.514], [4.557, 2.524, 7.316], [8.149, 4.062, 5.706], [8.451, 0.153, 7.58], [8.473, 1.536, 8.448], [7.009, 5.593, 13.635], [3.957, 10.482, 9.828], [7.405, 5.312, 7.86], [1.354, 8.619, 9.345], [3.285, 7.091, 8.08], [7.002, 2.208, 8.518], [9.685, 7.836, 5.664], [8.679, 10.294, 10.936], [6.433, 1.376, 16.801], [9.474, 4.819, 9.581], [3.065, 1.086, 10.605], [3.394, 0.377, 15.665], [8.269, 4.339, 18.296], [2.037, 1.065, 11.88], [8.982, 1.028, 9.918], [8.182, 5.647, 19.324], [4.376, 4.826, 8.439], [2.505, 10.034, 14.57], [7.807, 6.57, 10.234], [2.513, 5.71, 12.671], [0.238, 5.612, 8.967], [0.984, 4.418, 8.195], [2.882, 0.471, 13.209], [8.893, 0.055, 12.49], [9.368, 2.627, 7.688], [5.856, 0.308, 12.835], [7.318, 6.586, 5.533], [1.026, 5.926, 5.938], [5.529, 4.662, 6.078], [1.366, 9.767, 19.864], [3.887, 6.037, 22.435], [6.374, 0.791, 24.194], [3.887, 9.537, 22.437], [6.379, 2.341, 20.118], [6.416, 6.038, 22.238], [1.169, 6.033, 22.259], [0.098, 2.044, 18.327], [6.373, 4.289, 24.192], [3.574, 0.784, 24.255], [7.67, 0.708, 20.242], [8.814, 7.785, 24.258], [1.128, 4.284, 24.215], [6.374, 7.794, 24.188], [9.143, 2.53, 22.443], [8.061, 1.302, 17.047], [6.302, 9.577, 20.077], [3.79, 7.825, 18.788], [2.292, 8.021, 20.175], [0.199, 4.298, 20.716], [1.748, 4.217, 18.86], [6.416, 9.544, 22.234], [2.426, 6.034, 23.838], [2.826, 2.469, 17.269], [1.506, 5.912, 20.216], [0.974, 3.461, 16.91], [10.261, 0.782, 22.738], [9.041, 0.774, 18.811], [7.667, 9.536, 23.822], [5.94, 2.329, 15.625], [1.17, 9.536, 22.257], [3.448, 5.882, 19.678], [9.796, 6.41, 14.699], [2.425, 2.533, 23.838], [8.422, 9.246, 15.113], [10.258, 4.282, 22.74], [7.569, 7.878, 20.442], [7.666, 6.035, 23.825], [2.425, 9.535, 23.839], [9.143, 9.533, 22.441], [1.689, 4.975, 15.831], [10.448, 7.271, 20.252], [6.418, 2.534, 22.235], [1.091, 2.564, 20.011], [5.095, 7.872, 20.637], [10.183, 9.514, 18.737], [7.666, 2.532, 23.824], [3.574, 7.784, 24.254], [5.005, 4.287, 22.719], [7.187, 8.714, 16.48], [6.33, 6.209, 20.104], [1.171, 2.529, 22.256], [3.889, 2.536, 22.439], [8.944, 7.764, 19.048], [3.545, 0.609, 17.731], [3.128, 6.879, 17.167], [5.004, 7.788, 22.716], [5.006, 0.787, 22.718], [7.671, 9.42, 18.433], [1.13, 7.786, 24.215], [8.812, 4.282, 24.256], [2.463, 1.009, 19.629], [10.259, 7.785, 22.74], [5.594, 4.231, 20.331], [10.452, 0.849, 20.574], [8.7, 7.294, 17.123], [1.13, 0.786, 24.215], [8.816, 0.781, 24.257], [0.404, 2.587, 15.277], [9.144, 6.034, 22.446], [3.573, 4.286, 24.253], [5.605, 6.775, 18.374], [4.832, 9.616, 18.656], [1.369, 2.427, 12.289], [8.031, 5.59, 15.696], [1.058, 7.538, 16.01], [0.922, 9.92, 14.877], [9.254, 1.036, 14.613], [4.162, 4.626, 17.715], [8.375, 3.439, 13.917], [9.642, 8.918, 10.694], [8.147, 2.981, 19.218], [4.669, 6.736, 13.835], [7.169, 9.695, 10.769], [2.333, 9.486, 18.017], [9.575, 4.466, 17.319], [5.194, 0.802, 20.661], [6.987, 4.478, 17.306], [6.401, 7.166, 15.564], [4.84, 1.647, 13.974], [8.537, 7.813, 13.052], [0.519, 4.373, 13.534]]}, "run_times": ["melt and quench of 2 cells with the learned potential PET-MAD, 64 runs (164 atoms): 3,224 to 7,169 s each on 4 vCPUs (AMD EPYC, Intel Xeon).", "r²SCAN relaxation, 128 runs (164 atoms): 343 to 2,541 s each on 16 vCPUs (AMD EPYC, Intel Xeon).", "HSE06 single point, 4 runs (164 atoms): 760 to 2,092 s each on 16 vCPUs (AMD EPYC, Intel Xeon)."]}